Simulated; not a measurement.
{"title": "an adsorbed ReCl taking Cl from the terrace, and leaving as ReCl₂, on Re(0001) with 1 Cl on the cell's terrace", "sort": "a metal adatom's uptake of a ligand, and its desorption", "process": "chemical etching, by neutral molecules or atoms in a vacuum, with no ions, light or solvent", "equation": "*ReCl + *Cl → ReCl₂(g)", "notation": "A star marks an atom or group that is bound to the metal, and (g) one molecule in the gas. The adatom is written with every ligand that touches it, whether or not that also touches the terrace.", "surface": "Re(0001), with one Re adatom as *ReCl, and 1 further Cl on the terrace in each cell (1.0 per nm²). A learned potential relaxed 240 arrangements, and DFT 3 of the lowest that have just those ligands on the adatom, a further Cl near it and a whole terrace. The lowest that kept those ligands and the terrace in DFT is used, and another form may be lower.", "series": [{"series": "A metal's adatom takes a ligand from the terrace and desorbs (the element that it takes: Cl; the atoms of that element that it already has: 1; its other ligands, which are O atoms: 0; the atoms of that element on the cell's terrace: 1)", "what_changes": "the metal and its face", "here": "Re on Re(0001)"}, {"series": "A metal's adatom takes a ligand from the terrace and desorbs (the metal and its face: Re on Re(0001); the atoms of that element that it already has: 1; its other ligands, which are O atoms: 0; the atoms of that element on the cell's terrace: 1)", "what_changes": "the element that it takes", "here": "Cl"}, {"series": "A metal's adatom takes a ligand from the terrace and desorbs (the metal and its face: Re on Re(0001); the element that it takes: Cl; its other ligands, which are O atoms: 0; the atoms of that element on the cell's terrace: 1)", "what_changes": "the atoms of that element that it already has", "here": 1}, {"series": "A metal's adatom takes a ligand from the terrace and desorbs (the metal and its face: Re on Re(0001); the element that it takes: Cl; the atoms of that element that it already has: 1; its other ligands, which are O atoms: 0)", "what_changes": "the atoms of that element on the cell's terrace", "here": 1}], "method": {"slab": "The slab was cut from the bulk crystal, with 4 atomic layers. The lowest 2 are held at the bulk's places. For this record DFT relaxed all but the 32 held atoms of the slab's 67 (Re₆₅Cl₂), in a periodic cell of 11.01 by 11.01 Å at 120° (1.05 nm²) that is 22.5 Å high.", "dft": "Plane-wave PAW DFT, with a cutoff of 510 eV (around which the plane waves fade out), a 3×3 mesh of k-points centred on Γ, Gaussian smearing of 0.2 eV and a dipole correction. Each gas is one molecule in a box, at the same cutoff. Structures were converged on r²SCAN+rVV10's own forces, to 0.03 eV/Å unless a doubt says otherwise, by our optimiser, in which a learned potential only chooses the next point. Each energy is then a single point with a search for lower electronic states, magnetic ones included. The values in rev-vdW-DF2 and RPBE are such single points on r²SCAN+rVV10's structures, and not those methods' own minima or saddles. RPBE has no dispersion term, so can put a state that dispersion binds, as it does a large adsorbed molecule, far too high.", "search": "Paths were searched with the potential PET-MAD (PET-MAD-S 1.6, learned from r²SCAN without spin), with D3(BJ) added. From 2 choices of reacting atoms it relaxed 95 poses with the bonds half made, tried to climb from 1 of them to saddles, and drove the bonds from 10 other starts, and found 11 paths, repeats included. The choices were of these sorts: with Cl pulled along the terrace; with Cl pulled off the terrace. 5 of the lowest paths were then tried in DFT. Each saddle has a negative curvature in DFT, and was followed down on both sides. A lower path, or another reaction altogether, may exist. Beside those counts, a second search from 21 new starts, with another learned potential, offered DFT two further paths. DFT's choice at that stage came from it. A further search with the first potential set a terrace's Cl down all around the group, and pulled it in from 6 places where it came to rest. That gave no path, or none that looked clearly better, for DFT to follow. The path from those searches leaves out a move of over 1 Å on the terrace. So a learned potential tried 264 hops, turns and uptakes, in search of a whole route, with any minima that the terrace's symmetry or an exchange of like atoms relates taken as one. DFT sized 1 route, by a few steps of relaxation at new minima, and across the proposed modes of new saddles. The record gives the best that DFT then followed, with each saddle converged and followed down on both sides. Not every saddle's vibrations were calculated, and at those without, only a few directions were tested for a second negative curvature.", "zero_point_terms": "They are harmonic, from the vibrations of 9 atoms at and around the reacting bonds, with all the others held.", "warnings": "The optimiser's points go through the program's interface for dynamics, which can warn of a trajectory's energy whenever the search jumps to an unrelated structure. A real change of electronic state at a given structure shows against its single point, and is then listed as a doubt."}, "known_errors": ["This sort of step hasn't been checked against measurements. In a related check of 14 measured bonds of H, O, Cl and I atoms to metals, r²SCAN+rVV10 overbound by a mean 12% (28% in the four with a halogen), where RPBE erred by 5%.", "In 25 such steps whose site and path were searched again, from other seeds and harder, the barrier moved by a mean 0.09 eV (16%). It fell by 0.1 to 0.2 eV in four, and rose by 0.1 to 0.5 eV in six. ", "Energies are electronic ones, extrapolated to no smearing, with no zero-point, thermal or entropy terms and no spin–orbit coupling. They hold for this slab and coverage, and the slab's size wasn't varied for this case.", "The adatom stands for one that a step edge, an ion or earlier etching has supplied, and the cost of making it isn't included. Real metals often etch through a thicker reacted layer, or as dimers and trimers, which weren't calculated."], "doubts": ["The leaving molecule has an open shell, for which semilocal DFT without spin–orbit coupling is less sure. That bears only on the energies to the gas."], "reacting_bonds": {"mechanism_searched": "The adatom binds one more Cl, which may also stay bound to the terrace. The path ends at the adsorbed ReCl₂, if that has a minimum, and the desorption is then given only as an energy.", "bonds_to_form": ["Re65–Cl67"], "bonds_free_to_break_or_stay": ["Re55–Cl67", "Re59–Cl67", "Re60–Cl67"]}, "outcome": "Three saddles were found on the path. The step's largest rise is from the surface before the step to the products apart. At the path's end the new ligand is on 1 terrace atom.", "values": [{"quantity": "barrier", "definition": "The energy of saddle 3 less that of the surface before the step. It's the path's largest rise from a minimum to a later saddle.", "eV": {"r²SCAN+rVV10": 0.77, "rev-vdW-DF2": 0.71, "RPBE": 0.7}, "agreement": "The slab's 2 methods with dispersion span 0.06 eV, or 8% of r²SCAN+rVV10's value.", "zero_point_term_to_add_eV": {"r²SCAN+rVV10": -0.02}}, {"quantity": "reverse barrier", "definition": "The energy of saddle 3 less that of the path's end. It's the largest such rise on the way back from the path's end, from a minimum that has the new bond, and before any clearly lower one that lacks it.", "eV": {"r²SCAN+rVV10": 0.5, "rev-vdW-DF2": 0.52, "RPBE": 0.39}, "agreement": "The slab's 2 methods with dispersion span 0.02 eV, or 4% of r²SCAN+rVV10's value.", "zero_point_term_to_add_eV": {"r²SCAN+rVV10": -0.02}}, {"quantity": "largest rise", "definition": "Each method's own largest rise from one state to a later one, between the reactants and the products, among the states that it calculated. In r²SCAN+rVV10 it's from the surface before the step to the products apart.", "eV": {"r²SCAN+rVV10": 6.16, "rev-vdW-DF2": 6.35, "RPBE": 4.79}, "agreement": "The slab's 2 methods with dispersion span 0.19 eV, or 3% of r²SCAN+rVV10's value.", "zero_point_term_to_add_eV": {"r²SCAN+rVV10": -0.03}}, {"quantity": "reaction energy", "definition": "The energy of the products apart less that of the surface before the step. It's negative where the step releases energy. The surface after was relaxed from an earlier path's end, and may not be in its lowest form.", "eV": {"r²SCAN+rVV10": 6.16, "rev-vdW-DF2": 6.35, "RPBE": 4.79}, "agreement": "The slab's 2 methods with dispersion agree on the sign, and span 0.19 eV, or 3% of r²SCAN+rVV10's value. RPBE, without dispersion, has the same sign as r²SCAN+rVV10.", "zero_point_term_to_add_eV": {"r²SCAN+rVV10": -0.03}}, {"quantity": "reaction energy before anything leaves", "definition": "The energy of the path's end less that of the surface before the step. The path's end may not be the adsorbed product's lowest form.", "eV": {"r²SCAN+rVV10": 0.27, "rev-vdW-DF2": 0.19, "RPBE": 0.31}, "agreement": "The slab's 2 methods with dispersion agree on the sign, and span 0.08 eV, or 30% of r²SCAN+rVV10's value. RPBE, without dispersion, has the same sign as r²SCAN+rVV10.", "zero_point_term_to_add_eV": {"r²SCAN+rVV10": 0.0}}, {"quantity": "desorption energy of what leaves", "definition": "The energy of the products apart less that of the path's end. It includes the surface's relaxation afterwards, and no barrier to it was searched for. The path's end may not be the adsorbed product's lowest form.", "eV": {"r²SCAN+rVV10": 5.89, "rev-vdW-DF2": 6.16, "RPBE": 4.48}, "agreement": "The slab's 2 methods with dispersion agree on the sign, and span 0.27 eV, or 5% of r²SCAN+rVV10's value. RPBE, without dispersion, has the same sign as r²SCAN+rVV10.", "zero_point_term_to_add_eV": {"r²SCAN+rVV10": -0.04}}], "rate_constants": {"about": "log₁₀ of rates in s⁻¹ over one saddle at one site, by harmonic transition-state theory. Each takes its method's energies, and r²SCAN+rVV10's quantum vibrations of the atoms that the zero-point terms cover, with those under 50 cm⁻¹ raised to that. The spread is that of the methods with dispersion. It isn't the whole error, since tunnelling, other paths, anharmonic motion and the other atoms' entropy are left out. None is given where a barrier is too low for the theory, or from a molecule that the method binds by under 3kT. They haven't been checked against measurements, and aren't rates of growth or etching.", "tables": [{"of": "From the surface before the step over saddle 3. The products lie above this saddle, so the whole step can be far slower.", "rates": [{"celsius": 25, "log10_per_second": {"r²SCAN+rVV10": -0.1, "rev-vdW-DF2": 1.0, "RPBE": 1.2}, "spread_in_decades": 1.1}, {"celsius": 250, "log10_per_second": {"r²SCAN+rVV10": 5.5, "rev-vdW-DF2": 6.1, "RPBE": 6.2}, "spread_in_decades": 0.6}, {"celsius": 600, "log10_per_second": {"r²SCAN+rVV10": 8.5, "rev-vdW-DF2": 8.9, "RPBE": 8.9}, "spread_in_decades": 0.4}]}, {"of": "Backwards from the path's end over saddle 3.", "rates": [{"celsius": 25, "log10_per_second": {"r²SCAN+rVV10": 4.8, "rev-vdW-DF2": 4.5, "RPBE": 6.7}, "spread_in_decades": 0.3}, {"celsius": 250, "log10_per_second": {"r²SCAN+rVV10": 8.5, "rev-vdW-DF2": 8.3, "RPBE": 9.6}, "spread_in_decades": 0.2}, {"celsius": 600, "log10_per_second": {"r²SCAN+rVV10": 10.4, "rev-vdW-DF2": 10.3, "RPBE": 11.1}, "spread_in_decades": 0.1}]}]}, "notes": ["A separate search found no form of the adsorbed product that lies more than 0.05 eV below the path's end in r²SCAN+rVV10."], "states": {"about": "All of these are r²SCAN+rVV10's, unless a key names another method. An atom's number is its place in the cell, and a bonded neighbour is any atom within about 1.3 times the sum of the covalent radii, which at a saddle can be a mere contact. Energies count from the surface before the step, with any arriving gas far away. An imaginary wavenumber is from DFT's curvature along a direction that the optimiser's model gave, so its size is a lower limit. Atoms' moments are Hirshfeld's. Where a molecule has no bound empty level, its LUMO is a state of its box. A d band's centre is taken from 10 eV below the Fermi level to 5 eV above. The dipole is the whole cell's, and is positive where its positive end is on top.", "in_order": [{"state": "the surface before the step", "is": "a minimum", "energy_eV": 0.0, "lengths_Å": {"Re65–Cl67": 4.78, "Re55–Cl67": 2.51, "Re59–Cl67": 4.55, "Re60–Cl67": 3.74}, "bonded_neighbours_Å": {"Re55": "Cl67 2.51, 9 Re at 2.63 to 2.87", "Re59": "10 Re at 2.43 to 2.89", "Re60": "9 Re at 2.59 to 2.79", "Re65": "Cl66 2.26, Re58 2.42, Re54 2.43, Re59 2.43", "Cl67": "Re51 2.49, Re56 2.49, Re55 2.51"}, "bader_charges_e": {"Re55": 0.13, "Re59": -0.05, "Re60": -0.04, "Re65": 0.3, "Cl67": -0.54}, "work_function_eV": 5.41, "d_band_centres_from_the_fermi_level_eV": {"Re55": -0.9, "Re59": -0.85, "Re60": -0.72, "Re65": -0.71}, "dipole_e_Å": -0.06}, {"state": "the path's start", "is": "a minimum", "energy_eV": 0.0, "lengths_Å": {"Re65–Cl67": 4.78, "Re55–Cl67": 2.51, "Re59–Cl67": 4.55, "Re60–Cl67": 3.74}}, {"state": "saddle 1", "is": "a saddle", "energy_eV": 0.34, "lengths_Å": {"Re65–Cl67": 4.41, "Re55–Cl67": 2.51, "Re59–Cl67": 4.1, "Re60–Cl67": 3.12}, "angles_deg": {"Re55–Cl67–Re65": 56, "Re59–Cl67–Re65": 33, "Re60–Cl67–Re65": 74}, "imaginary_wavenumber_per_cm": 89, "bonded_neighbours_Å": {"Re55": "Cl67 2.51, 9 Re at 2.64 to 2.80", "Re59": "10 Re at 2.43 to 2.87", "Re60": "9 Re at 2.59 to 2.76", "Re65": "Cl66 2.26, Re58 2.42, Re59 2.43, Re54 2.43", "Cl67": "Re56 2.46, Re55 2.51"}, "bader_charges_e": {"Re55": 0.14, "Re59": -0.03, "Re60": -0.01, "Re65": 0.3, "Cl67": -0.54}, "work_function_eV": 5.48, "dipole_e_Å": -0.11, "other_bonds_since_the_reactants": "Re51–Cl67 parted"}, {"state": "intermediate 1", "is": "a minimum", "energy_eV": 0.19, "lengths_Å": {"Re65–Cl67": 4.25, "Re55–Cl67": 2.57, "Re59–Cl67": 3.76, "Re60–Cl67": 2.52}, "other_bonds_since_the_reactants": "Re51–Cl67 parted"}, {"state": "saddle 2", "is": "a saddle", "energy_eV": 0.59, "lengths_Å": {"Re65–Cl67": 3.42, "Re55–Cl67": 2.53, "Re59–Cl67": 2.94, "Re60–Cl67": 2.46}, "angles_deg": {"Re55–Cl67–Re65": 78, "Re59–Cl67–Re65": 45, "Re60–Cl67–Re65": 106}, "imaginary_wavenumber_per_cm": 88, "bonded_neighbours_Å": {"Re55": "Cl67 2.53, 9 Re at 2.63 to 2.83", "Re59": "10 Re at 2.48 to 2.88", "Re60": "Cl67 2.46, 9 Re at 2.65 to 2.81", "Re65": "Cl66 2.26, Re58 2.38, Re54 2.43, Re59 2.48", "Cl67": "Re60 2.46, Re55 2.53"}, "bader_charges_e": {"Re55": 0.11, "Re59": 0.03, "Re60": 0.08, "Re65": 0.33, "Cl67": -0.53}, "work_function_eV": 5.47, "dipole_e_Å": -0.1, "other_bonds_since_the_reactants": "Re51–Cl67 and Re56–Cl67 parted"}, {"state": "intermediate 2", "is": "a minimum", "energy_eV": 0.52, "lengths_Å": {"Re65–Cl67": 3.22, "Re55–Cl67": 2.55, "Re59–Cl67": 2.55, "Re60–Cl67": 2.46}, "other_bonds_since_the_reactants": "Re51–Cl67 and Re56–Cl67 parted"}, {"state": "saddle 3", "is": "a saddle", "energy_eV": 0.77, "lengths_Å": {"Re65–Cl67": 2.55, "Re55–Cl67": 2.8, "Re59–Cl67": 2.54, "Re60–Cl67": 3.0}, "angles_deg": {"Re55–Cl67–Re65": 89, "Re59–Cl67–Re65": 61, "Re60–Cl67–Re65": 120}, "imaginary_wavenumber_per_cm": 77, "bonded_neighbours_Å": {"Re55": "9 Re at 2.62 to 2.82, Cl67 2.80", "Re59": "Cl67 2.54, 10 Re at 2.57 to 2.91", "Re60": "9 Re at 2.61 to 2.78", "Re65": "Cl66 2.27, Cl67 2.55, Re54 2.37, Re58 2.42, Re59 2.57", "Cl67": "Re59 2.54, Re65 2.55, Re55 2.80"}, "bader_charges_e": {"Re55": 0.04, "Re59": 0.06, "Re60": -0.02, "Re65": 0.49, "Cl67": -0.53}, "work_function_eV": 5.38, "dipole_e_Å": -0.04, "other_bonds_since_the_reactants": "Re51–Cl67 and Re56–Cl67 parted"}, {"state": "the path's end", "is": "a minimum", "energy_eV": 0.27, "lengths_Å": {"Re65–Cl67": 2.29, "Re55–Cl67": 3.91, "Re59–Cl67": 2.66, "Re60–Cl67": 4.02}, "bonded_neighbours_Å": {"Re55": "9 Re at 2.60 to 2.77", "Re59": "10 Re at 2.63 to 3.04, Cl67 2.66", "Re60": "9 Re at 2.61 to 2.77", "Re65": "Cl67 2.29, Cl66 2.31, Re58 2.37, Re54 2.37, Re53 3.03, Re59 3.04", "Cl67": "Re65 2.29, Re59 2.66"}, "bader_charges_e": {"Re55": -0.04, "Re59": 0.09, "Re60": -0.06, "Re65": 0.49, "Cl67": -0.53}, "work_function_eV": 4.84, "dipole_e_Å": 0.26, "other_bonds_since_the_reactants": "Re53–Re65 and Re53–Cl66 formed, and Re51–Cl67, Re56–Cl67 and Re59–Re65 parted"}, {"state": "the surface after the step", "is": "a minimum", "bonded_neighbours_Å": {"Re55": "9 Re at 2.62 to 2.75", "Re59": "9 Re at 2.63 to 2.75", "Re60": "9 Re at 2.63 to 2.75"}, "bader_charges_e": {"Re55": -0.08, "Re59": -0.08, "Re60": -0.08}, "work_function_eV": 5.12, "dipole_e_Å": 0.11}, {"state": "the leaving gas", "is": "a molecule of ReCl₂", "lengths_Å": {"Re65–Cl67": 2.28}, "bonded_neighbours_Å": {"Re65": "Cl67 2.28, Cl66 2.28", "Cl67": "Re65 2.28"}, "bader_charges_e": {"Re65": 1.14, "Cl67": -0.57}, "moments_muB": {"molecule": 5.0, "Re65": 4.51, "Cl66": 0.25, "Cl67": 0.25}, "homo_lumo_gap_eV": {"r²SCAN+rVV10": 2.21}}]}, "structures": {"about": "Positions in Å of the reacting groups and the atoms that hold them, with the vacuum along +z. The minima and saddles are r²SCAN+rVV10's. The slab is periodic in its plane, so two bonded atoms may be printed a cell apart.", "the path's start": "Re51 -1.43 5.53 12.66; Re53 4.13 0.81 12.58; Re54 2.69 3.15 12.71; Re55 1.44 5.53 12.62; Re56 0.00 8.01 12.66; Re58 5.58 3.13 12.71; Re59 4.12 5.63 12.71; Re60 2.77 7.97 12.59; Re65 4.15 3.96 14.48; Cl66 4.11 3.97 16.74; Cl67 0.00 6.35 14.51", "saddle 1": "Re51 -1.40 5.55 12.60; Re53 4.13 0.80 12.57; Re54 2.67 3.16 12.70; Re55 1.40 5.55 12.65; Re56 0.01 7.97 12.70; Re58 5.57 3.13 12.71; Re59 4.14 5.63 12.70; Re60 2.76 7.96 12.59; Re65 4.14 3.96 14.47; Cl66 4.14 3.99 16.73; Cl67 0.78 6.82 14.72", "saddle 2": "Re51 -1.39 5.56 12.60; Re53 4.13 0.83 12.60; Re54 2.70 3.14 12.72; Re55 1.34 5.55 12.64; Re56 -0.04 7.96 12.59; Re58 5.60 3.13 12.70; Re59 4.17 5.62 12.72; Re60 2.73 7.99 12.66; Re65 4.20 3.88 14.48; Cl66 4.27 3.71 16.73; Cl67 2.27 6.69 14.69", "saddle 3": "Re51 -1.37 5.57 12.61; Re53 4.13 0.82 12.63; Re54 2.67 3.11 12.70; Re55 1.37 5.54 12.61; Re56 -0.01 7.96 12.61; Re58 5.57 3.16 12.72; Re59 4.19 5.60 12.71; Re60 2.74 7.96 12.59; Re65 4.06 3.76 14.52; Cl66 4.16 2.91 16.61; Cl67 2.94 6.02 14.87", "the path's end": "Re51 -1.38 5.57 12.62; Re53 4.13 0.79 12.70; Re54 2.63 3.18 12.72; Re55 1.36 5.55 12.58; Re56 0.00 7.95 12.60; Re58 5.62 3.18 12.72; Re59 4.13 5.59 12.68; Re60 2.74 7.94 12.59; Re65 4.13 3.19 14.55; Cl66 4.13 1.02 15.35; Cl67 4.13 5.35 15.33"}, "run_times": ["search for an adatom's site with the learned potential PET-MAD and D3(BJ), 2 runs (67 atoms): 361 to 518 s each on 16 vCPUs (AMD EPYC, Intel Xeon).", "r²SCAN+rVV10 relaxation, with the learned potential PET-MAD choosing the steps, 7 runs (64 to 67 atoms): 117 to 450 s each on 16 vCPUs (AMD EPYC, AMD EPYC 9755, Intel Xeon).", "r²SCAN+rVV10 single point, with a search for lower electronic states, 15 runs (64 to 67 atoms): 470 to 1,396 s each on 16 vCPUs (AMD EPYC, AMD EPYC 9755, Intel Xeon, Intel Xeon 6975P-C).", "r²SCAN+rVV10 relaxations of a molecule in the DFT code, from several shapes and spins (3 atoms): 3,654 s on 8 vCPUs (Intel Xeon).", "search for the step's paths with the learned potential PET-MAD and D3(BJ) (67 atoms): 1,080 s on 16 vCPUs (Intel Xeon).", "starts for a second search with the learned potential PET-MAD and D3(BJ) (67 atoms): 163 s on 8 vCPUs (Intel Xeon).", "searches for saddles and their ends with a learned potential, and not DFT, 6 runs (67 atoms): 34 to 78 s each on one shared H100.", "single points on a second search's paths with the learned potential PET-MAD and D3(BJ) (67 atoms): 42 s on 4 vCPUs (AMD EPYC).", "r²SCAN+rVV10 search for saddles and their ends in the DFT code, with the learned potential PET-MAD choosing the steps, 2 runs (67 atoms): 2,392 to 3,300 s each on 16 vCPUs (AMD EPYC, Intel Xeon 6975P-C).", "r²SCAN+rVV10 relaxation of a molecule in the DFT code, with the learned potential PET-MAD choosing the steps, 2 runs (3 atoms): 120 to 136 s each on 8 vCPUs (Intel Xeon).", "r²SCAN+rVV10 single point of a molecule in the DFT code, with a search for lower electronic states, 2 runs (3 atoms): 89 s each on 8 vCPUs (Intel Xeon).", "rev-vdW-DF2 single point of a molecule in the DFT code, with a search for lower electronic states (3 atoms): 63 s on 8 vCPUs (Intel Xeon).", "RPBE single point of a molecule in the DFT code, with a search for lower electronic states (3 atoms): 36 s on 8 vCPUs (Intel Xeon).", "rev-vdW-DF2 single point, with a search for lower electronic states, 2 runs (67 atoms): 254 to 760 s each on 16 vCPUs (AMD EPYC, Intel Xeon).", "RPBE single point, with a search for lower electronic states, 2 runs (67 atoms): 248 to 262 s each on 16 vCPUs (AMD EPYC, Intel Xeon).", "rev-vdW-DF2 single points on 3 structures in the DFT code, with a search for lower electronic states (67 atoms): 1,151 s on 16 vCPUs (Intel Xeon).", "RPBE single points on 3 structures in the DFT code, with a search for lower electronic states (67 atoms): 616 s on 16 vCPUs (AMD EPYC).", "r²SCAN+rVV10 force constants by finite differences in the DFT code, 6 runs (64 to 67 atoms): 710 to 2,715 s each on 16 vCPUs (AMD EPYC, AMD EPYC 9755, Intel Xeon).", "r²SCAN+rVV10 force constants by finite differences in the DFT code (3 atoms): 330 s on 8 vCPUs (Intel Xeon).", "search for paths from an adatom's other sides with the learned potential PET-MAD and D3(BJ) (67 atoms): 306 s on 16 vCPUs (Intel Xeon).", "relaxations with a learned potential, and not DFT (67 atoms): 1 s on one shared H100.", "r²SCAN+rVV10 rough relaxation of a proposed saddle across its mode in the DFT code, with the learned potential PET-MAD choosing the steps, 3 runs (67 atoms): 139 to 207 s each on 16 vCPUs (AMD EPYC 9755, Intel Xeon).", "r²SCAN+rVV10 rough relaxation of a proposed minimum in the DFT code, with the learned potential PET-MAD choosing the steps, 2 runs (67 atoms): 145 to 193 s each on 16 vCPUs (AMD EPYC 9755).", "rev-vdW-DF2 single points on 4 structures in the DFT code, with a search for lower electronic states (67 atoms): 1,649 s on 16 vCPUs (AMD EPYC 9755).", "RPBE single points on 4 structures in the DFT code, with a search for lower electronic states (67 atoms): 1,434 s on 16 vCPUs (Intel Xeon 6975P-C)."]}